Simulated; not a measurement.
{"material": "amorphous Al₈₂Hf₁₈ oxide", "nominal_atomic_percent": {"Al": 31.66, "Hf": 6.95, "O": 61.39}, "how_its_cells_were_made": "The learned potential PET-MAD-S 1.6 cooled 6 melts of about 101 atoms (starting temperature 3000 to 3300 K) at 66 to 73 K/ps, with its pressure corrected to DFT's, to 45% of their starting temperature, and then to 300 K in a few ps. VASP, in r²SCAN+rVV10 without spin, then relaxed each glass's atoms and volume at 0 K. Springs kept the hot anions from pairing. So fast a quench leaves more disorder than a real glass has, and the composition may really crystallise or unmix.", "cells": 6, "density": {"method": "The volume that VASP's r²SCAN+rVV10 gave after the learned potential's quench.", "known_error": "It was 4% from the measured density (root mean square) in 45 oxide glasses and dense films.", "g_per_cm3": 4.64}, "thermal_conductivity": {"method": "Calculated by the harmonic theory of Allen and Feldman, in r²SCAN+rVV10 without spin, by our plane-wave PAW DFT code. That relaxed each cell's atoms again at its volume, to 0.003 eV/Å, and found its force constants by perturbation theory, at 500 eV and Γ. They were interpolated to 4×4×4 wavevectors, with the long-ranged forces of the Born charges. A mode's diffusivity sums its couplings to the others by the heat flux, and we gave that sum's delta function a Gaussian's standard deviation of 1.4 to 1.5 meV, which is four spacings of the lower half of the modes. The modes have Bose–Einstein statistics, and the structure is frozen at every temperature. Anharmonicity, the long free paths of sound waves, any electrons' heat and a film's interfaces are left out.", "known_error": "It usually reads low, and it failed its check on films. For about 55 bulk oxide glasses at room temperature, it gave a median 0.8 of the measured value, and 0.65 to 1.1 for eight in ten. About a quarter of those were measured as diffusivities, which we multiplied by our own heat capacities. For 19 oxide and nitride films the median was 0.8 too, but that range was 0.5 to 1.6, and it predicted the changes between one laboratory's films no better than assuming none. In–Zn and In–Ga–Zn oxides read 0.45 to 0.75, and no oxide of Hf or Zr could be checked. Other temperatures are nearly unchecked, and the cold values can be much lower still, as Si₃N₄'s was at 100 K.", "numerical_tests": "In tests on three to fourteen oxide cells each, other k-points, a higher cutoff or HSE06 moved the value at 300 K by under 2%. Twice the atoms moved Al₂O₃'s by 2%, and SiO₂'s by −1 ± 8%. VASP's force constants, with our own sum, agreed within 3% in two cells.", "at_300_k_w_per_m_k": 1.2, "its_standard_error_over_the_cells": 0.03, "by_cell_at_300_k_w_per_m_k": {"1": 1.16, "2": 1.16, "3": 1.15, "4": 1.17, "5": 1.23, "6": 1.3}, "thermal_diffusivity_at_300_k_mm2_per_s": 0.478, "by_temperature_w_per_m_k": {"100 K": 0.438, "150 K": 0.704, "200 K": 0.917, "250 K": 1.08, "300 K": 1.2, "400 K": 1.35, "500 K": 1.44, "600 K": 1.49}}, "minimum_thermal_conductivity": {"method": "Cahill and Pohl's formula, for comparison, with the speeds of sound from Voigt's averages of VASP's r²SCAN+rVV10 elastic constants. For those a learned potential proposed how the ions follow a strain.", "known_error": "For about 75 oxides and nitrides, the value at 300 K was a median 1.0 times the measured one, and 0.7 to 1.6 for eight in ten. Such cells' Young's moduli average about a fifth under the measured ones, so the speeds are probably a tenth low.", "longitudinal_and_transverse_speeds_km_per_s": [6.92, 3.72], "at_300_k_w_per_m_k": 1.3, "at_high_temperature_w_per_m_k": 1.6}, "thermodynamics": {"method": "Our harmonic sums over the same r²SCAN+rVV10 modes of our DFT code, at constant volume.", "known_error": "They weren't checked against measurements. They leave out anharmonicity, expansion, the glass transition and the configurational entropy.", "heat_capacity_j_per_g_k": {"100 K": 0.166, "150 K": 0.284, "200 K": 0.387, "250 K": 0.472, "300 K": 0.539, "400 K": 0.629, "500 K": 0.684, "600 K": 0.718}, "vibrational_entropy_at_300_k_j_per_k_and_mole_of_atoms": 14.4, "zero_point_energy_mev_per_atom": 86.6}, "vibrations": {"method": "Our sums over the same harmonic r²SCAN+rVV10 modes and Allen–Feldman diffusivities of our DFT code, with the cells pooled. A participation ratio is 1 where all atoms share a mode's energy equally.", "known_error": "They weren't checked against measurements. In four cells of various glasses, VASP's wavenumbers agreed within about 5 cm⁻¹ (root mean square). So small a cell describes the lowest band poorly, and overstates a localised mode's participation ratio.", "columns": ["per cent of the modes", "their mean diffusivity in mm²/s", "per cent of the conductivity at 300 K", "their mean participation ratio at Γ", "per cent of the infrared intensity at Γ, by the Born charges of every cell"], "by_wavenumber_per_cm": {"0 to 100": [4.0, 0.754, 9.3, 0.13, 0.5], "100 to 200": [11.5, 0.529, 18.3, 0.32, 3.0], "200 to 300": [14.2, 0.544, 21.5, 0.48, 5.7], "300 to 400": [14.4, 0.523, 18.9, 0.48, 11.1], "400 to 500": [12.9, 0.472, 13.3, 0.44, 15.2], "500 to 600": [12.1, 0.391, 8.6, 0.41, 18.2], "600 to 700": [10.8, 0.297, 4.8, 0.36, 19.6], "700 to 800": [9.5, 0.261, 2.9, 0.29, 14.3], "800 to 900": [7.5, 0.268, 1.9, 0.22, 8.8], "900 to 1000": [3.0, 0.205, 0.4, 0.09, 3.3], "1000 to 1100": [0.2, 0.056, 0.0, 0.03, 0.2], "1100 to 1200": [0.1, 0.02, 0.0, 0.02, 0.1]}}, "dielectric_response": {"method": "Perturbation theory in r²SCAN+rVV10 by our DFT code, on a shifted 2×2×2 mesh, with the ions' part from the harmonic modes at Γ. One soft mode can dominate that part in a cell, so these are medians over every cell.", "known_error": "These weren't themselves checked against measurements. In 356 oxide cells both constants were a median 2% above those of a method in VASP, whose static constant erred by about 25% against measured oxides. That one was 1.6 to 1.8 times too high for five of nine films with much La or Zr, and only 0.4 to 0.6 of the four highest measured constants, those of Nb₂O₅, SrTa₂O₆, LaLuO₃ and a bismuth borate.", "electronic_dielectric_constant": 3.12, "static_dielectric_constant": 10.6, "mean_born_charges_e": {"Al": 2.85, "Hf": 4.58, "O": -1.98}}, "run_times": ["r²SCAN+rVV10 relaxation, perturbation theory with a field and Allen–Feldman sums in our DFT code, 6 runs (101 atoms): 351 to 500 s each on 16 vCPUs (AMD EPYC)."]}